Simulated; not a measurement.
{"formula": "C12H14N2O2", "space_group": "P-1", "property": "effective masses", "method": {"name": "r²SCAN+rVV10 without spin–orbit coupling or phonons, as the bare bands' conductivity masses, averaged over each edge's carriers at 300 K", "program": "The DFT code and BoltzTraP2 26.3.1"}, "notes": ["A carrier's mass is the harmonic mean over directions.", "The distance to the next band is the least at one k-point, among the states within 0.1 eV of the edge.", "A density-of-states mass gives the effective density of states at 300 K, and can lie under the conductivity mass where a band isn't parabolic.", "Values are capped at 50 mₑ. A heavier mass is only rough, and the interpolation's noise can make it far too light.", "Coordinates of k are in the reciprocal axes of the conventional cell.", "The remaining notes are on the crystal's structure and ground state.", "In a crystal of molecules, the gap in r²SCAN+rVV10 was typically 35 to 45% narrower than by G₀W₀ in our tests."], "structure": {"cell": {"a": 7.186, "b": 9.031, "c": 8.921, "alpha": 66.94, "beta": 86.08, "gamma": 72.1}, "sites": [["C", "2i", 0.0733, 0.2761, 0.1749], ["C", "2i", 0.1932, 0.7394, 0.3023], ["C", "2i", 0.1965, 0.5746, 0.3338], ["C", "2i", 0.2401, 0.7782, 0.4328], ["C", "2i", 0.2453, 0.451, 0.4911], ["C", "2i", 0.2869, 0.6564, 0.5867], ["C", "2i", 0.2902, 0.1649, 0.6708], ["C", "2i", 0.291, 0.488, 0.6229], ["C", "2i", 0.2912, -0.0054, 0.6868], ["C", "2i", 0.3325, 0.1983, 0.8018], ["C", "2i", 0.3378, 0.3578, 0.78], ["C", "2i", 0.3973, 0.3879, 0.92], ["H", "2i", 0.0139, 0.4124, 0.1536], ["H", "2i", 0.0966, 0.8369, 0.0645], ["H", "2i", 0.1198, 0.9852, 0.1367], ["H", "2i", 0.1591, 0.5439, 0.2361], ["H", "2i", 0.2242, 0.2587, 0.4234], ["H", "2i", 0.1724, 0.0038, 0.6105], ["H", "2i", 0.2381, 0.9071, 0.4047], ["H", "2i", 0.2757, 0.9171, 0.8131], ["H", "2i", 0.2915, 0.4967, 0.9355], ["H", "2i", 0.3219, 0.6881, 0.6844], ["H", "2i", 0.3611, 0.0973, 0.9219], ["H", "2i", 0.4142, 0.2774, 1.0333], ["H", "2i", 0.4306, 0.9314, 0.6484], ["H", "2i", 0.4627, 0.5851, 0.1022], ["O", "2i", 0.0051, 0.2289, 0.0825], ["O", "2i", 0.2037, 0.1857, 0.2887], ["N", "2i", 0.1502, 0.8623, 0.1508], ["N", "2i", 0.2504, 0.2889, 0.522]], "relaxed_in": "r²SCAN+rVV10", "starting_structure": "a measured one from the Crystallography Open Database"}, "values": {"electron_mass_mₑ": 13, "electron_masses_by_direction_mₑ": {"at 13° from c": 6.0, "at 21° from [01−1]": 21, "at 7° from the normal to the bc plane": 49}, "electron_density_of_states_mass_mₑ": 8.7, "effective_density_of_conduction_states_at_300_K_per_cm3": 6.4e+20, "conduction_bottom_at": "zone-boundary point k = (0, 0, 0.5)", "distance_to_the_next_conduction_band_eV": 0.06, "hole_mass_mₑ": 6.1, "hole_masses_by_direction_mₑ": {"along a": 2.1, "normal to the ac plane": "over 50", "at 4° from c": "over 50"}, "hole_density_of_states_mass_mₑ": 9.7, "effective_density_of_valence_states_at_300_K_per_cm3": 7.5e+20, "valence_top_at": "Γ", "distance_to_the_next_valence_band_eV": 0.38}, "ground_state": {"method": "r²SCAN+rVV10", "program": "dft", "energy_above_hull_meV_per_atom": 121, "magnetic_order": "none"}, "notes_on_the_results": {"notes": ["The valence band comes within 0.02 eV of its top at the zone-boundary point k = (0, 0, 0.5) too.", "Holes, whose edge lies at Γ: 2.06 mₑ along a, 220 normal to the ac plane and 610 at 4° from c, with a harmonic mean of 6.10. Their band comes within 0.02 eV of that edge at the zone-boundary point k = (0, 0, 0.5), where the gap counts as direct. Their density-of-states mass, with all bands and valleys, is 9.66 mₑ. At the edge's own wavevector, the next band lies 0.60 eV lower. Among the states within 0.1 eV of the edge, that vertical distance falls to about 0.38 eV.", "The remaining notes are on the crystal's structure and ground state.", "Its volume ends 8% smaller than in the measured structure from which it began. The calculation leaves out thermal and zero-point expansion."], "on_the_method": {"known_error": "We have no test on crystals of molecules or on bands as narrow as its electrons' and holes', whose masses depend strongly on the functional, and whose real carriers often hop as small polarons."}}, "run_times": {"this_property": ["r²SCAN+rVV10 single point with band energies, 4 runs (60 atoms, 24 k-points): from 14 s (bands at 58 k-points) to 43 s (bands at 320 k-points) on 16 vCPUs (Intel Xeon), summing to 2.2 min.", "BoltzTraP2, band interpolation and Boltzmann transport (60 atoms, 4 bands, 318 irreducible k-points): 2 s on 4 vCPUs (AMD EPYC).", "Together these used 36 vCPU-minutes."]}}